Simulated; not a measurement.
{"formula": "Ti4MoCu", "space_group": "P4/mmm", "property": "magnetic moments under pressure", "method": {"name": "r²SCAN, from cells of slightly less and more volume with the shape and atoms relaxed, at 0 K", "program": "dft", "known_error": "In our tests of r²SCAN on three strongly magnetic metals, the net moment's fall with pressure was within 12% of the measured one in two of them, but three times too small in YFe₂, and in 29 crystals whose d ln m/d ln V was 1 or more, another meta-GGA found no magnetic order in half, and typically differed by a factor of two in the rest."}, "caution": "Some of these results are doubtful; see the notes after them.", "values": {"log_moment_slope_with_log_volume": 8.14, "hydrostatic_bulk_modulus_GPa": 130}, "structure": {"cell": {"a": 3.154, "c": 9.482}, "sites": [["Ti", "2g", 0, 0, 0.3422], ["Ti", "2h", 0.5, 0.5, 0.1579], ["Mo", "1a", 0, 0, 0], ["Cu", "1d", 0.5, 0.5, 0.5]], "relaxed_in": "r²SCAN", "starting_structure": "a calculated one from the Alexandria database"}, "ground_state": {"method": "r²SCAN", "program": "dft", "energy_above_hull_meV_per_atom": 81, "magnetic_order": "ferromagnetic", "kind_of_order_is_decided_in_this_method": false}, "notes_on_the_results": {"notes": ["With 2% less and more volume (steps of 0.02 in ln V), and the shape and atoms relaxed, in the same magnetic order, the pressure changes by +2.73 and −2.49 GPa, which is a bulk modulus of 130 GPa. Each 1% of volume changes a by 0.29% and c by 0.42%.", "The integral of the spin density's size, which is 0.19 μB per atom, changes by −13.80% when squeezed and by +18.76% when stretched, so d ln m/d ln V is 8.14. The net moment changes by −0.146 and +0.200 μB per formula unit.", "Its elastic constants didn't settle whether the structure is mechanically stable, and these results are for it with its symmetry kept.", "The remaining notes are on the crystal's structure and ground state.", "The magnetic order is undecided, since the lowest states are too close to rank with confidence. DFT often gives a metal weak moments that the real one lacks, so this one's may not be real."]}, "run_times": {"this_property": ["r²SCAN relaxation in a fixed cell, 7 runs (6 atoms, 968 k-points, spin-polarised, 3 steps): 12 to 30 s each on 16 vCPUs, summing to 2.5 min."]}}